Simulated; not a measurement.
{"formula": "LiZnP", "space_group": "F-43m", "property": "the gap in a hybrid whose share of exact exchange follows the crystal's screening", "method": {"name": "a dielectric-dependent hybrid, starting from the crystal as relaxed in r²SCAN", "program": "dft", "run_in": "DD-r²SCANH with spin–orbit coupling", "in_general": "DD-r²SCANH is r²SCAN with a share 1/ε∞ of exact exchange at every range. Elements beyond Ni bring spin–orbit coupling, except beside some lanthanides. Zero-point motion, narrowing wide gaps by up to 1 eV, is omitted. Allowing for both, over 39 solids (Riemelmoser et al., 2026, Nat. Commun. 17, 8323) its mean error was 0.1 eV for gaps under 4.5 eV and 0.4 above. HSE06 rivals it only below 2 eV. The DFT code gives the permittivity and the levels, and our own scripts find the band edges among them.", "caveats": ["This hybrid has no fitted number, but its authors chose r²SCAN as its base by agreement with measured band gaps, and this crystal may have been among those compared."]}, "notes": ["The DFT code calculated the crystal as relaxed in r²SCAN, with no atom moved, in the dielectric-dependent hybrid DD-r²SCANH, which here is r²SCAN with 11.4% exact exchange at every range.", "That share is the inverse of the electronic permittivity, which by perturbation theory in r²SCAN is 8.75."], "structure": {"cell": {"a": 5.705}, "sites": [["Li", "4a", 0, 0, 0], ["Zn", "4b", 0.5, 0.5, 0.5], ["P", "4c", 0.25, 0.25, 0.25]], "relaxed_in": "r²SCAN", "starting_structure": "a measured one from the Crystallography Open Database"}, "values": {"band_gap_by_DD-r²SCANH_in_eV": 2.08, "excess_of_the_least_direct_gap_over_the_band_gap_by_DD-r²SCANH_in_eV": 0.69, "electronic_permittivity_by_r²SCAN": 8.75}, "notes_on_the_results": {"notes": ["Band gap in DD-r²SCANH, with spin–orbit coupling: 2.08 eV, indirect, from Γ to X. The least direct gap is 2.77 eV, at Γ. Without the coupling the band gap is 2.09 eV."]}, "run_times": {"this_calculation": ["r²SCAN DFPT permittivity and Born charges with their ground state (3 atoms, 7×7×7 k-mesh, 7×7×7 k-mesh for the density and further k-points of its own for the field's response): 5 s on 4 vCPUs (AMD EPYC).", "r²SCAN-based global hybrid single point (3 atoms, 6×6×6 k-mesh): 4 s on 16 vCPUs (Intel Xeon).", "r²SCAN+SOC single point with band energies (3 atoms, 5×5×5 k-mesh, with a search for the band edges over many further k-points): 4 s on 4 vCPUs (AMD EPYC).", "r²SCAN-based global hybrid+SOC single point (3 atoms, 6×6×6 k-mesh): 13 s on 16 vCPUs (AMD EPYC).", "Together these used 5.1 vCPU-minutes."]}}